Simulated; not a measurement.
{"material": "amorphous SiO₂/largely crystalline HfO₂ with an oxide layer of 50% Dy and 50% Ra", "family": "dipole layers between amorphous silica and largely crystalline hafnia", "design": {"dopant": "Dy", "codopant": "Ra", "share": 50}, "added_cations_1e14_per_cm2": {"Dy": 3.63, "Ra": 3.63}, "method": "Learned potentials made this structure. NEP89 quenched the two films, and PET-MAD relaxed them, and then, with every mass set to 25 u, melted the middle of the stack at 5000 K, held it at 3200 K for 4.5 ps, cooled it to 1400 K in 9 ps and then to 100 K, and relaxed it. r²SCAN in our DFT code at 500 eV (PAW, Γ point, dipole correction) then relaxed it for up to 12 steps, towards 0.12 eV/Å. Atoms tagged 0 stayed where the potentials put them, and those tagged 2 moved as one body. The undoped stacks' and crystalline oxides' values were calculated beforehand in our DFT code, with the same PAW files. A threshold shift is the vacuum step of a blank, which is the same stack with a layer of HfO₂, less this stack's. The learned potential is poor for open 4f shells, so it melted Y in place of Dy, and only the DFT relaxation tells the two apart. There Dy is trivalent, with its 4f electrons held in the core, so their levels are left out of the gap.", "check_against_measurements": "This method missed its check: for six elements, differences between mean shifts were 0.32 V off, where 0.25 was allowed and predicting no change gives 0.44. That supports a large change's direction, and not its size. The other quantities are unchecked. Measured with Dy alone, in other stacks: about −0.25 V from a 1 nm cap, of which an unknown share reached the interface (Van Elshocht et al., Journal of Vacuum Science and Technology B 27, 209, 2009). No measured shift was compared for Ra.", "limits": "There is no silicon channel, gate metal or fixed charge, and the layer was put at the interface by hand. The potentials have no explicit long-range electrostatics. PET-MAD's energies favour large dipoles more than r²SCAN's do, so it probably exaggerates differences between layers. The slab's free faces can set its gap. The melt's height is fixed by an assumed volume for each oxide, which the added thickness mostly repeats.", "note": "This is one small glass. Its step scatters from glass to glass by 0.6 to 1.2 V, depending on the layer, so only the mean of many is a prediction. A state's shares are as our DFT code divides it among the atoms, and another division would give other shares.", "caution": "Some of these results are doubtful; see the notes after them.", "zero_of_the_shifts": "The blank only adds HfO₂ to HfO₂, which should shift nothing, yet its vacuum step lies 0.26 ± 0.05 V from that of the stack with no layer, for an unknown cause. So the zero of these shifts is unsure by about that much, and those from the blank were mostly more negative than the measured ones.", "threshold_shift_of_all_cells_V": {"mean": -0.805, "standard_error": 0.084, "cells": 126, "mean_from_the_stack_with_no_layer": -0.534}, "r2SCAN": {"vacuum_step_hafnia_less_silica_eV": 0.224, "slab_gap_eV": 3.724, "highest_filled_state_shares": {"Si": 0.0, "O": 0.91, "Hf": 0.03, "Ra": 0.05, "Dy": 0.01}, "lowest_empty_state_shares": {"Si": 0.17, "O": 0.7, "Hf": 0.01, "Ra": 0.03, "Dy": 0.09}, "threshold_shift_V": -1.768, "largest_force_left_eV_per_angstrom": 0.672, "dopants": {"Dy": {"effective_coordination_number": 4.75, "oxygen_bond_angstrom": 2.211, "share_of_its_oxygens_on_Si": 0.28, "share_of_its_oxygens_on_Hf": 0.61}, "Ra": {"effective_coordination_number": 5.57, "oxygen_bond_angstrom": 2.744, "share_of_its_oxygens_on_Si": 0.05, "share_of_its_oxygens_on_Hf": 0.84}}, "Si_O_Si_bridges": 47, "oxygens_on_one_Si": 3, "O_O_bonds": 0}, "structure_from_the_learned_potentials": {"cell_angstrom": [10.5, 10.5, 30.0], "elements": "Si O Si Si Si O O O O Si O O Si O O O O O Si O O Si O O Si Si O Si O Si O O O O Si O O Si O Si O O O Si Si O Si Si Si O Si O O O Si O O O O O O O O Si O O O O O Si O O Hf O Hf O O O O O O Hf O O O Hf Hf O Hf O O Hf Hf Hf O O Hf O Hf O O Hf Hf Hf O Hf O O O Hf O O Hf Hf Hf O O O O O O Hf O O Hf O O O O O O O O O O Hf O O Hf Hf O O O O O O O Ra O Dy O Ra O Ra O O Dy Ra Dy O O Dy", "tags": "000010011100010000011100110110011101101110000110110000111001101111001000221212122212212122222111211121122122221122122121122111222221111112111111111111111111111111", "positions_angstrom": [[8.664, 9.329, 6.47], [10.185, 8.838, 6.409], [7.684, 6.596, 6.323], [7.259, 2.282, 8.749], [8.944, 9.08, 11.221], [2.057, 10.131, 6.391], [5.978, 1.662, 7.955], [2.769, 5.492, 11.64], [4.649, 7.326, 12.257], [2.692, 2.325, 9.334], [9.453, 3.037, 5.476], [3.985, 9.291, 7.866], [4.941, 5.082, 6.496], [1.113, 7.724, 11.063], [10.035, 4.465, 7.725], [1.264, 8.725, 8.455], [8.048, 9.364, 7.99], [1.68, 3.224, 8.522], [7.469, 8.053, 8.79], [4.012, 1.346, 11.517], [3.629, 7.262, 9.766], [2.929, 0.241, 11.835], [6.226, 5.941, 5.98], [8.746, 0.332, 5.86], [5.181, 4.34, 9.39], [4.001, 6.406, 11.11], [8.416, 2.32, 7.634], [8.233, 1.478, 11.559], [4.015, 3.234, 9.696], [5.539, 1.998, 6.409], [4.389, 0.881, 6.139], [0.36, 5.93, 12.687], [2.307, 9.932, 10.56], [7.824, 1.463, 10.002], [3.386, 0.126, 7.18], [1.66, 1.912, 10.51], [0.574, 4.9, 10.209], [2.026, 5.938, 6.344], [8.332, 10.385, 11.972], [4.994, 8.952, 12.268], [6.656, 3.668, 9.394], [6.88, 1.986, 5.487], [7.811, 8.13, 5.722], [4.512, 8.522, 9.167], [0.859, 4.606, 8.639], [9.77, 1.99, 11.774], [0.858, 2.064, 11.883], [1.22, 8.806, 6.833], [1.223, 5.004, 11.689], [5.133, 5.225, 10.772], [9.922, 4.499, 6.096], [8.8, 5.603, 5.701], [1.813, 5.718, 7.944], [5.887, 7.891, 8.649], [0.483, 7.563, 12.584], [1.242, 3.545, 12.433], [6.18, 9.392, 13.222], [4.932, 5.23, 8.1], [3.539, 5.602, 5.878], [10.152, 9.662, 10.306], [1.631, 0.875, 12.748], [0.9, 5.006, 5.58], [4.967, 9.295, 10.605], [1.113, 8.992, 10.032], [7.942, 8.181, 10.33], [9.464, 8.196, 12.481], [4.967, 3.49, 6.185], [1.839, 7.519, 6.09], [1.218, 8.126, 13.853], [8.409, 1.913, 6.062], [7.998, 6.759, 7.938], [3.024, 1.074, 8.424], [6.159, 5.157, 22.998], [7.271, 3.407, 22.707], [4.583, 0.04, 20.347], [9.992, 10.405, 22.51], [0.386, 5.174, 20.872], [7.601, 1.658, 24.521], [5.923, 3.189, 18.869], [4.792, 1.655, 24.473], [9.991, 3.4, 22.506], [3.495, 10.404, 24.096], [2.679, 1.085, 16.287], [2.023, 10.404, 22.704], [7.272, 10.41, 22.708], [1.7, 8.652, 18.804], [0.907, 1.654, 22.987], [5.951, 5.066, 20.826], [0.909, 8.655, 22.989], [2.351, 8.656, 24.519], [2.35, 1.657, 24.513], [8.747, 3.405, 24.094], [0.909, 5.153, 22.988], [10.017, 3.296, 20.379], [5.79, 0.363, 18.751], [1.921, 5.439, 16.848], [6.16, 8.659, 22.996], [10.444, 1.891, 17.089], [9.872, 7.003, 20.403], [8.702, 8.695, 20.318], [4.743, 10.408, 22.514], [4.624, 6.692, 20.356], [2.046, 5.188, 18.771], [8.746, 10.407, 24.096], [7.603, 5.156, 24.524], [8.853, 3.104, 16.616], [10.045, 1.656, 24.466], [4.793, 5.156, 24.472], [2.021, 6.905, 22.706], [6.157, 1.658, 22.997], [3.049, 7.189, 19.168], [0.662, 1.67, 20.775], [3.495, 6.904, 24.098], [3.493, 3.405, 24.097], [9.743, 10.408, 20.41], [9.99, 6.904, 22.506], [4.793, 8.654, 24.469], [3.333, 5.076, 20.531], [2.35, 5.154, 24.518], [0.48, 6.928, 18.712], [5.903, 1.656, 20.942], [8.749, 6.905, 24.097], [7.603, 8.661, 24.523], [8.635, 1.607, 20.837], [4.441, 3.397, 20.322], [3.158, 9.995, 19.048], [4.742, 6.905, 22.513], [10.045, 5.153, 24.463], [4.742, 3.405, 22.514], [2.022, 3.406, 22.701], [10.045, 8.65, 24.465], [7.439, 4.591, 16.864], [0.791, 8.683, 20.768], [5.416, 8.623, 20.711], [3.387, 1.702, 20.424], [9.891, 10.474, 16.978], [8.536, 3.274, 18.859], [7.271, 6.908, 22.713], [7.253, 1.678, 19.41], [6.984, 4.956, 18.748], [0.479, 10.371, 18.805], [0.771, 3.612, 18.872], [3.333, 3.518, 18.469], [1.048, 9.049, 16.806], [4.372, 3.175, 14.104], [10.253, 0.167, 14.912], [5.615, 6.39, 18.619], [5.136, 2.19, 16.341], [8.446, 6.051, 19.45], [5.139, 2.98, 12.284], [8.469, 9.15, 16.162], [1.837, 3.412, 15.255], [7.836, 1.53, 15.846], [10.231, 6.67, 16.046], [7.177, 2.152, 12.526], [3.569, 9.65, 12.873], [1.969, 1.658, 18.645], [6.924, 8.606, 18.236], [8.07, 10.322, 14.397], [8.524, 0.301, 18.573], [9.87, 4.139, 15.392], [1.806, 10.037, 14.943]]}, "structure_after_r2SCAN": {"cell_angstrom": [10.5, 10.5, 30.0], "elements": "Si O Si Si Si O O O O Si O O Si O O O O O Si O O Si O O Si Si O Si O Si O O O O Si O O Si O Si O O O Si Si O Si Si Si O Si O O O Si O O O O O O O O Si O O O O O Si O O Hf O Hf O O O O O O Hf O O O Hf Hf O Hf O O Hf Hf Hf O O Hf O Hf O O Hf Hf Hf O Hf O O O Hf O O Hf Hf Hf O O O O O O Hf O O Hf O O O O O O O O O O Hf O O Hf Hf O O O O O O O Ra O Dy O Ra O Ra O O Dy Ra Dy O O Dy", "tags": "000010011100010000011100110110011101101110000110110000111001101111001000221212122212212122222111211121122122221122122121122111222221111112111111111111111111111111", "positions_angstrom": [[8.664, 9.329, 6.47], [10.185, 8.838, 6.409], [7.684, 6.596, 6.323], [7.259, 2.282, 8.749], [8.85, 8.997, 11.259], [2.057, 10.131, 6.391], [5.978, 1.662, 7.955], [2.686, 5.365, 11.475], [4.247, 7.404, 12.201], [2.61, 2.218, 9.491], [9.453, 3.037, 5.476], [3.985, 9.291, 7.866], [4.941, 5.082, 6.496], [0.983, 7.564, 10.943], [10.035, 4.465, 7.725], [1.264, 8.725, 8.455], [8.048, 9.364, 7.99], [1.68, 3.224, 8.522], [7.469, 8.053, 8.79], [3.336, 1.55, 11.027], [3.594, 7.256, 9.674], [2.596, 0.286, 11.76], [6.226, 5.941, 5.98], [8.746, 0.332, 5.86], [5.156, 4.351, 9.395], [3.862, 6.387, 11.025], [8.416, 2.32, 7.634], [7.98, 1.367, 11.548], [3.953, 3.314, 9.655], [5.539, 1.998, 6.409], [4.389, 0.881, 6.139], [0.374, 5.859, 12.721], [2.161, 9.796, 10.579], [7.733, 1.358, 9.958], [3.386, 0.126, 7.18], [1.114, 1.776, 10.252], [0.428, 4.94, 10.163], [2.026, 5.938, 6.344], [8.181, 10.287, 11.965], [4.775, 8.965, 12.178], [6.641, 3.663, 9.398], [6.88, 1.986, 5.487], [7.811, 8.13, 5.722], [4.512, 8.522, 9.167], [0.859, 4.606, 8.639], [9.434, 2.037, 11.844], [0.526, 2.011, 11.709], [1.22, 8.806, 6.833], [1.126, 4.942, 11.618], [5.096, 5.291, 10.755], [9.922, 4.499, 6.096], [8.8, 5.603, 5.701], [1.813, 5.718, 7.944], [5.887, 7.891, 8.649], [0.44, 7.487, 12.504], [1.068, 3.449, 12.258], [6.017, 9.154, 13.102], [4.932, 5.23, 8.1], [3.539, 5.602, 5.878], [10.038, 9.576, 10.315], [1.279, 0.834, 12.627], [0.9, 5.006, 5.58], [4.884, 9.346, 10.552], [0.98, 8.893, 10.01], [7.86, 8.12, 10.34], [9.386, 8.036, 12.443], [4.967, 3.49, 6.185], [1.839, 7.519, 6.09], [1.262, 8.214, 13.62], [8.409, 1.913, 6.062], [7.998, 6.759, 7.938], [3.024, 1.074, 8.424], [5.219, 4.923, 22.8], [6.331, 3.173, 22.51], [3.711, -0.198, 20.133], [9.052, 10.17, 22.312], [-0.563, 4.958, 20.677], [6.661, 1.424, 24.324], [5.048, 2.969, 18.706], [3.852, 1.42, 24.276], [9.051, 3.166, 22.308], [2.555, 10.17, 23.899], [1.934, 0.976, 16.277], [1.082, 10.169, 22.507], [6.332, 10.175, 22.51], [0.807, 8.432, 18.661], [-0.033, 1.42, 22.789], [5.063, 4.846, 20.62], [-0.031, 8.42, 22.792], [1.41, 8.421, 24.322], [1.41, 1.423, 24.315], [7.807, 3.17, 23.897], [-0.031, 4.919, 22.79], [9.14, 3.064, 20.191], [4.926, 0.138, 18.546], [1.113, 5.346, 16.704], [5.22, 8.424, 22.798], [9.648, 1.724, 16.94], [8.94, 6.788, 20.193], [7.797, 8.488, 20.144], [3.803, 10.173, 22.316], [3.74, 6.481, 20.157], [1.171, 5.001, 18.606], [7.806, 10.172, 23.899], [6.663, 4.921, 24.326], [8.056, 2.966, 16.502], [9.104, 1.421, 24.268], [3.853, 4.922, 24.275], [1.081, 6.67, 22.508], [5.216, 1.423, 22.799], [2.136, 6.973, 19.041], [-0.236, 1.445, 20.593], [2.555, 6.669, 23.9], [2.553, 3.17, 23.899], [8.838, 10.191, 20.228], [9.05, 6.669, 22.308], [3.853, 8.42, 24.272], [2.444, 4.858, 20.357], [1.41, 4.92, 24.321], [-0.434, 6.737, 18.51], [5.016, 1.419, 20.746], [7.809, 6.671, 23.9], [6.663, 8.427, 24.326], [7.73, 1.39, 20.66], [3.546, 3.181, 20.13], [2.265, 9.762, 18.891], [3.802, 6.671, 22.315], [9.105, 4.918, 24.265], [3.802, 3.17, 22.316], [1.082, 3.172, 22.504], [9.105, 8.416, 24.268], [6.47, 4.299, 16.666], [-0.133, 8.446, 20.587], [4.536, 8.392, 20.51], [2.52, 1.483, 20.208], [9.097, 10.318, 16.867], [7.66, 3.088, 18.693], [6.331, 6.674, 22.515], [6.364, 1.456, 19.224], [6.067, 4.753, 18.553], [-0.375, 10.167, 18.661], [-0.096, 3.417, 18.7], [2.464, 3.344, 18.269], [0.259, 8.891, 16.65], [3.803, 2.889, 13.762], [9.601, 0.078, 14.77], [4.691, 6.169, 18.399], [4.359, 2.161, 16.237], [7.516, 5.922, 19.15], [4.802, 2.942, 12.1], [7.767, 9.013, 15.972], [1.037, 3.323, 15.194], [7.066, 1.406, 15.739], [9.417, 6.576, 15.823], [6.773, 1.937, 12.403], [3.584, 9.982, 12.764], [1.134, 1.47, 18.449], [6.116, 8.36, 18.002], [7.469, 10.32, 14.29], [7.676, 0.1, 18.396], [9.057, 4.035, 15.296], [1.113, 9.986, 14.955]]}, "notes_on_the_results": {"known_limit": "Where our DFT code holds a lanthanide's 4f shell in the core, it uses pslibrary's PAW files with an added f projector. That projector was set by agreement with VASP, so a repeat in VASP isn't wholly independent. "}, "run_times": ["melt and quench of 2 cells with the learned potential PET-MAD, 64 runs (162 atoms): 3,016 to 5,166 s each on 4 vCPUs (AMD EPYC, Intel Xeon).", "r²SCAN relaxation in our DFT code, 126 runs (162 atoms): 286 to 3,027 s each on 16 vCPUs (AMD EPYC, Intel Xeon).", "HSE06 single point in our DFT code, 4 runs (162 atoms): 567 to 840 s each on 16 vCPUs (AMD EPYC)."]}